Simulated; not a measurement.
{"formula": "KGa3Br8", "space_group": "C2/m", "property": "band gap", "method": {"name": "HSE06, without phonons or spin–orbit coupling, but for the values that name the coupling", "program": "dft"}, "notes": ["HSE06's band edges were sought on its k-mesh, at points where the ground state's bands lie at or near their edges, and where its own levels pointed to a narrower gap. So a place that symmetry doesn't fix is usually taken from those bands, and is only rough.", "Coordinates of k are in the reciprocal axes of the conventional cell."], "caution": "The crystal's structure or ground state is in some doubt; see the notes after the results.", "values": {"band_gap_eV": 4.06, "gap_type": "indirect", "valence_top_at": "near k = (0.08, 0.25, 0.42)", "conduction_bottom_at": "near k = (0.25, 0, 0.25)", "least_direct_gap_eV": 4.1, "least_direct_gap_at": "near k = (0.25, 0, 0.25)", "band_gap_with_spin_orbit_eV": 4.04}, "structure": {"cell": {"a": 10.529, "b": 7.582, "c": 10.308, "beta": 92.72}, "sites": [["K", "2a", 0, 0, 0], ["Ga", "2c", 0, 0, 0.5], ["Ga", "4i", 0.4188, 0, 0.7421], ["Br", "4i", 0.2974, 0, 0.5476], ["Br", "4i", 0.3151, 0, 0.937], ["Br", "8j", 0.0503, 0.2493, 0.743]], "relaxed_in": "r²SCAN+rVV10", "starting_structure": "a calculated one from the Alexandria database"}, "ground_state": {"method": "r²SCAN+rVV10", "program": "dft", "energy_above_hull_meV_per_atom": 48, "band_gap_eV": 3.42, "magnetic_order": "none"}, "notes_on_the_results": {"notes": ["At their nearest, the two edges' k-points lie 0.25 Å⁻¹ apart.", "The gap with spin–orbit coupling is HSE06's, less the 0.02 eV that the coupling takes from the gap in r²SCAN on this structure.", "The remaining notes are on the crystal's structure and ground state.", "The crystal's relaxation moved far from the starting structure."], "on_the_method": {"known_error": "In our tests on ten ionic halides to which it gave 4 to 6 eV, HSE06 was 1.1 to 2.6 eV narrower than the measured band gap."}}, "run_times": {"this_property": ["HSE06 single point with band energies (12 atoms, 16 k-points, bands at 6 k-points): 25 s on 16 vCPUs (Intel Xeon).", "r²SCAN single point, 2 runs (12 atoms): 12 s (30 k-points) and 21 s (96 k-points) on 4 vCPUs (Intel Xeon).", "r²SCAN single point with band energies (12 atoms, 30 k-points, bands at 44 k-points): 10 s on 16 vCPUs (Intel Xeon).", "r²SCAN single point with band energies, 2 runs (12 atoms, 30 k-points): 17 s (bands at 20 k-points) and 19 s (bands at 10 k-points) on 4 vCPUs (Intel Xeon).", "r²SCAN+SOC single point with band energies (12 atoms, 30 k-points, with a search for the band edges over many further k-points): 12 s on 16 vCPUs (Intel Xeon).", "Together these used 17 vCPU-minutes.", "Of these, the runs added for a study of the band edges with spin–orbit coupling (methods run: r²SCAN, r²SCAN+SOC) used 10 vCPU-minutes.", "A calculation may also rest on runs that weren't added for it."]}}